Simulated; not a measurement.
{"film": "CoSi", "face": "CoSi(100)", "precursor": "Co(acac)2", "co_reactants": ["SiH4", "H2"], "abbreviations": {"Hacac": "acetylacetone (enol), C5H8O2", "acac": "acetylacetonate, C5H7O2"}, "about": "A calculated cycle of thermal atomic layer deposition (ALD), in growth on one face of the film itself, so it says nothing of nucleation on another material. Its values are calculated, and use a measurement only where they say so. The precursor and the process may never have been tried, and volatility wasn't calculated. * marks an adsorbed species, (g) a gas and (s) a solid. Formulas show which atoms are joined, and no multiple bonds.", "caveat": "In rev-vdW-DF2's tests of this slab with Cl, CO and an adatom, a finer k-mesh than the energies' moved an energy of adsorption by up to 0.008 eV (0.5%), a wider cell (where the site was the same) by 0.005 eV (0.3%), and more held layers by 0.01 eV (0.7%), where the percentages are of those energies' mean size. The clean slab has no moment in rev-vdW-DF2, but r²SCAN+rVV10 has a magnetic state that is 20 meV an atom lower, which isn't used.", "series": ["Thermal ALD on CoSi(100) with SiH4 and then H2, in which the metal's precursor changes", "Thermal ALD on CoSi(100) from Co(acac)2, in which the co-reactant changes", "Thermal ALD from Co(acac)2 and SiH4 and then H2, in which the film or its face changes"], "conditions": "Co(acac)2 at 10 Pa for 2 s, then SiH4 at 100 Pa for 10 s, then H2 at 100 Pa for 10 s, each followed by 5 s in vacuum.", "method": {"slab": "The slab was cut from the crystal at rev-vdW-DF2's lattice (a = 4.419 Å), and is 7.5 Å thick, with its lowest 50% of atoms held and Co and Si outermost. In rev-vdW-DF2 it had the lowest surface energy, by only 1 to 3%, of 29 endings of 6 low-index faces that aren't polar, each in its smallest cell, at chemical potentials midway between those of the film's equilibria with its two neighbouring solids.", "dft": "Plane-wave PAW DFT in our DFT code. Each adsorbed fragment and each step was calculated alone on a slab about 11 to 14 Å wide. Learned potentials proposed poses and paths, and rev-vdW-DF2 gave the structures and the adsorbates' harmonic vibrations. r²SCAN+rVV10, optB88-vdW and RPBE are single points on those. optB88-vdW is close kin to rev-vdW-DF2, so their agreement shows little. RPBE has no dispersion, and can leave a molecule unbound on those structures, which acts as a false barrier to its landing, so its kinetics means little for bulky precursors. r²SCAN+rVV10 would make this slab a magnet, so for states with a moment it ran without spin, and rev-vdW-DF2's change with spin was added. ", "network": "The steps were listed by rule: the loss of each ligand, the scissions of small fragments, chosen transfers of H and of ligands, and the ways to volatile products. A step outside that list may be faster. A metal complex or silane that any of our cycles doses is taken only in the pose in which it lands, even where a step makes it on the face. Some have a form that is lower by 0.2 to about 2 eV, so such a step can be far too slow. A larger ligand breaks down only by the one or two routes that a rough search with the learned potential PET-MAD found easiest, and takes H in one order. That choice matters: for one Ru precursor, adding other cycles' carbon fragments cut the growth 7 to 600 times, and the precursor's own deposition thousands of times.", "rates": "Harmonic transition-state theory, on the adsorbates' own modes less a saddle's lowest, with those under 50 cm⁻¹ raised to that, and ideal gases with their full entropy. There's no tunnelling, and equivalent paths count once. Diffusion and a molecule's landing in its adsorbed state are assumed to have no barrier. An atom joins or leaves a solid, with no barrier, as a bare adatom. On a flat face a lone one usually lies well above the solid, so the last ligand may leave more easily at a real step or island. A metal atom can also do so with one of the face's O, as at a kink, and in a further run with one halogen. Either can give etching, which may or may not be real. Where DFT's layers of a compound film's own elements, or of Al or Zn, gather into islands, atoms also pass straight between those and the solids, which can speed etching as well as growth, though a step's values are a lone adatom's. Other atoms first have to leave theirs.", "simulation": "Our own mean-field rate equations, with 15 sites a nm² and nothing fitted to measurements, ran from the clean face for up to 100 cycles. Residues can go on building up for thousands, so even a growth that isn't marked as still changing may later fall, or stop. By-products never return, one with a metal, Si or B but no C or H leaves no faster than its vapour pressure in that functional allows (where it isn't also a reactant, and the calculated solids and 100 Pa of O2 can make it up; RPBE's is often many powers of ten above the others', and can give false etching), and the face keeps its structure. In a cycle, residues stay on top and block the face, and a solid that their chemical potentials favour is only noted. The precursor was also run by itself, on the steps that all its cycles on this face share, and once more with its metal's carbides, nitrides, oxides and phosphides free to grow and one atomic layer of the film within reach. Any carbon of its own can also become graphite, with no barrier, in a third such run, and in no other. In those three its own O, and its N except on a nitride, are crowded as its other fragments are. No other solid has a surface of its own, so the model can miss the growth of an oxide that ends a real window. The cycles ended sooner only where they repeated exactly, or were very slow to integrate. Any others are marked as still changing if their deposit varied by over 5% plus 0.005 atoms a nm² in the last 30, unless they swing. A swing's mean can depend on the time steps. The metal and each calculated compound of the film's two elements can grow, with no barrier to nucleation or to mixing, though a bare metal atom reaches a compound only through its pure solid, and one atomic layer of the earlier film can react in each cycle, or in the whole of a reactant's run by itself. Many windows rest on that depth. Si or B that nothing takes up stays adsorbed, so its dose limits itself by assumption. Bare foreign adatoms that are under 1e-20 a site name no solid, unless the face also holds islands of them, or bare carbon chains.", "crowding": "A fragment's binding weakens as in DFT's layers of it, or of one with the same two or more atoms other than H, and steeply beyond the densest, which a small cell can make too sharp for a large ligand. Any other, and NH3, is raised by the layer's spreading pressure times its van der Waals footprint, and if it's volatile by at most its binding. Any attraction in DFT's layers is left out, unless single atoms gather into islands. A gas with a calculated vapour pressure counts as volatile above 1e-4 Pa, a sharp switch that can itself start or stop the growth. Only this cycle's own layers lend their curves, so another cycle on this face may crowd the same fragment differently. A molecule that may lie on top of the layer takes almost no room, so one that evaporates slowly can pile up past a layer. A metal complex's saddle is raised as its reactants are, and any other by the mean of its two sides. There are no hydrogen bonds between unlike species, so NH3 and H2O are hindered too much. In 5678 of our rev-vdW-DF2 calculations of a fragment or a saddle in a layer of another, made after this rule was chosen, the mean rise was 0.52 eV, and 0.80 eV by this rule, whose mean error was 0.50 eV (77% of the rises' mean size). 40% of those layers were of O, CO, Cl or F, and 75% on pure metals. A full layer can jam, since a step's products need their whole size in it, which can give a false lack of growth. Growth can be very sensitive to those sizes: making one residue 7% smaller cut one cycle's a hundredfold, and giving fragments that differ only in H their own sizes, in place of one, moved some onsets by over 200 K, in several functionals alike. The model also assumes that H crowds only H, that bare metal atoms crowd only each other, that a co-reactant's own O, N, halogen, Si, B, Al or Zn species crowd only each other (but for O beside a halide or oxide precursor), and that all the rest crowd each other. In DFT's layers those groups do crowd each other. The assumption stands in for a real layer's defects and for reactions on top of it, so the groups' amounts can add up to more than a real face holds. One further run has a single group. Where a layer was calculated in two cells, and its lone fragment binds more strongly in the wider one than in the narrower, that gain is left out, as is any smaller repulsion."}, "checks_against_measurements": ["This model missed our pass mark against published processes (70% of each outcome right, and temperatures within 50 K, better than guessing their median and 75% in order). So did an earlier version, whose cases guided its changes. It ran at its own doses, on flat faces, and is fitted to no case, but wasn't built blind to any. Growth counted, self-limited or not, at any temperature that the paper tried, unless one foreign solid stayed favoured. The figures are rev-vdW-DF2's. Its new cases are too few for a pass. Of 6 processes that grew the metal, it grew it in 3, but all of those are just old cases with one more dose. In 6 that grew an oxide or a nitride, it grew no metal, but nothing else either. For 7 precursors, its temperatures of decomposition were a mean 219 K from the published ones (42% of the absolute temperature; +162 K with its sign), or 120 K (23%; +40 K) if their carbon can become graphite, against 85 K for guessing their median. Many of the published ones are only upper bounds, and one is disputed. On the old cases, which are no test of the changes, it grew the metal in 19 of the 24 that did (RPBE in 4, and rev-vdW-DF2 in 2 if every adsorbate crowds every other), and wrongly in 3 of the 11 that didn't. It was off by 78 K (16%; +58 K) in 18 lowest reported temperatures of growth, against 47 K for guessing, and by 267 K (50%; +255 K) in 8 of decomposition, or 126 K (24%; +37 K) with graphite, against 86 K. Temperatures outside 50 to 650 °C count as those ends, and without graphite 9 of the 15 precursors didn't decompose below 650 °C. Most of the processes that grew the metal burn the ligands of Ru, Rh or Ir, and none confirms the model's growth from a chloride, or of a silicide or an aluminide.", "Against the tabulated enthalpies of 26 whole reactions of 12 precursors (halides, carbonyls and RuO₄), for each molecule of precursor, the mean absolute error was 1.57 eV (47% of the mean size) in rev-vdW-DF2, 1.59 (47%) in r²SCAN+rVV10, 1.94 (57%) in optB88-vdW and 1.76 (52%) in RPBE. Every one was too far uphill in every method, so the methods' spread doesn't show this error. VASP repeated three of them in all but RPBE, and was a further 0.05 to 0.36 eV uphill (2% to 13% of the error). In rev-vdW-DF2, 93 differences between them of over 0.3 eV (5.1 on average) were 15% off, and 95% had the right sign. So rev-vdW-DF2 missed our pass mark (0.5 eV and 15%). For 3 that burn two precursors' ligands, the mean absolute error was 5.53 eV (8.9% of the mean size) in rev-vdW-DF2, 4.46 (7.1%) in r²SCAN+rVV10, 5.67 (9.1%) in optB88-vdW and 4.88 (7.8%) in RPBE. So rev-vdW-DF2 missed our pass mark (the same).", "Against 15 barriers of small molecules on Ru, Rh, Ir and NiAl, derived from measurements (three are those of functionals that match molecular beams, one of them RPBE), the mean absolute error was 0.41 eV (46% of the mean size) in rev-vdW-DF2, 0.50 (55%) in r²SCAN+rVV10, 0.35 (39%) in optB88-vdW and 0.16 (18%) in RPBE. On average rev-vdW-DF2 put the 7 from the gas 0.56 eV (77%) too low, the 5 splittings on the surface 0.29 eV (31%) too low and the 3 recombinations 0.28 eV (22%) too high. In rev-vdW-DF2, 29 differences between them of over 0.2 eV (0.87 on average) were 58% off, and 86% had the right sign. So rev-vdW-DF2 missed our pass mark (0.2 eV and 25%, with differences under 50% off and 85% right in sign). RPBE met it. Trends between faces are barely tested. No measured case had a halogen, a precursor or a large ligand, or was on Mo or a silicide.", "Against 9 binding energies of H, O and small molecules on Ru, Rh and Ir, derived from measurements, the mean absolute error was 0.33 eV (29% of the mean size) in rev-vdW-DF2, 0.49 (43%) in r²SCAN+rVV10, 0.33 (29%) in optB88-vdW and 0.29 (25%) in RPBE. In rev-vdW-DF2, all of them were too strong. RPBE's error is mostly that of NH₃ and two alkanes, which it binds too weakly or not at all. In rev-vdW-DF2, 7 differences between them of over 0.2 eV (0.61 on average) were 25% off, and 100% had the right sign. So rev-vdW-DF2 missed our pass mark (0.2 eV and 25%, with differences under 50% off and 85% right in sign). Trends between faces are barely tested. No measured case had a halogen, a precursor or a large ligand, or was on Mo or a compound."], "this_network": {"fragments": 64, "steps": {"with a saddle": 92}, "layers": 15}, "how_steps_are_given": "Each functional's list is the reaction energy and the barrier (electronic, in eV), and log10 of the rate constant per second at 200, 300 and 400 °C. All are for the bare face, and count from reactants that lie apart, so crowding changes them. A rate is the constant times each reactant's coverage, and a landing's is for one site at its dose's pressure. The bonds and the prefactor are rev-vdW-DF2's, and the prefactor goes with the electronic barrier at 300 °C. The lists of fastest steps rank only scissions, chosen transfers and desorption, and not additions or most other reverse steps, which may be faster.", "cycle": {"simulation": "rev-vdW-DF2's at 350 °C", "outcome": "self-limited growth, off the film's composition", "its last cycle's balance for each Co atom, to two figures, without traces but with side reactions, which an endless supply of gas can make huge": "Co(acac)2(g) + 2 SiH4(g) → CoSi2(s) + 0.61 CH2CCHCCH(g) + 2.7 C2H4(g) + 0.71 CO2(g) + 0.7 CO(g) + 2.3 H2(g) + 1.9 H2O(g)", "doubt": "For its gases to leave at 350 °C, the model's crowding has to weaken their binding: CH2CCHCCH's by at least 1.3 eV. On a real face they may stay, or react in another way.", "route": "One closed route along that cycle's net flows, for one unit of CoSi2. Others run beside it, so its net reaction needn't be the balance. On balance this route takes up no H2.", "net": {"reaction": "Co(acac)2(g) + 2 SiH4(g) → CoSi2(s) + 2 CH2CCHCCH(g) + 3 H2(g) + 4 H2O(g)", "electronic energy, and free energy at 200, 300 and 400 °C with each gas at 1 bar, in eV": {"rev-vdW-DF2": [5.55, -0.15, -1.08], "r²SCAN+rVV10": [6.67, 1.89, 0.04], "optB88-vdW": [6.04, 1.26, 0.34, -0.59], "RPBE": [4.99, 0.2, -0.72, -1.64]}, "by_other_methods": {"about": "Enthalpy at 298 K, partly from measurement. The gases and the solid's free atoms are in each method, in Gaussians, with rev-vdW-DF2's vibrations. The atoms condense by their elements' measured enthalpies of sublimation (CRC Handbook, 2000), and a compound forms from its elements in rev-vdW-DF2. It has no spin–orbit coupling, whose lowering of a heavy atom would put deposition further downhill. No rate or simulation uses it. Against the tabulated enthalpies of 12 reductions of gaseous halides and oxides by H₂, the mean absolute error was 0.46 eV (20% of the mean size) in ωB97M-V, 0.55 (23%) in ωB97M(2) and 0.35 (15%) in CCSD(T). So ωB97M-V missed our pass mark (0.5 eV and 15%). On the 26 reactions by which the slabs' methods were checked, the mean absolute error was 0.72 eV (21% of the mean size) in ωB97M-V, 0.85 (25%) in ωB97M(2) and 0.32 (9.4%) in CCSD(T). On the 3 that burn ligands, the mean absolute error was 1.68 eV (2.7% of the mean size) in ωB97M-V, 1.68 (2.7%) in ωB97M(2) and 0.32 (2.1%) in CCSD(T) (on the 1 that gave a value). No scored case had Rh or Ir. The double hybrid ωB97M(2) can break down on Ni and Co complexes: it gives 4.0 eV for Ni(CO)4 → Ni + 4 CO, over twice CCSD(T)'s 1.9. No scored case had Co.", "enthalpy_at_25_°C_eV": {"ωB97M-V": 5.35, "ωB97M(2)": 5.51}}}, "doses": [{"dose": "Co(acac)2", "sum": "Co(acac)2(g) + 2 Si* → CoSi2(s) + 2 CH2CCHCCH(g) + 3 H2(g) + 4 O*", "steps": [{"step": "Co(acac)2(g) → Co(acac)2*", "rev-vdW-DF2": [-2.9, 0.0, 3.7, 3.7, 3.6], "r²SCAN+rVV10": [-2.81, 0.0, 3.7, 3.7, 3.6], "optB88-vdW": [-3.03, 0.0, 3.7, 3.7, 3.6], "RPBE": [-0.23, 0.0, -1.0, -1.3, -1.4]}, {"step": "Co(acac)2* → Co(acac)* + acac*", "note": "Its top is the highest of several saddles.", "rev-vdW-DF2": [-0.65, 6.2, 7.6, 8.6], "r²SCAN+rVV10": [-0.54, 4.1, 5.8, 7.1], "optB88-vdW": [-0.44, 0.79, 6.0, 7.4, 8.4], "RPBE": [-0.45, 8.4, 9.4, 10.1], "bonds_at_the_saddle": "Co–O 1.94 Å", "log10_prefactor": 14.4}, {"step": "Co(acac)* → Co(CH3C(O)CHC(CH2)O)* + H*", "rev-vdW-DF2": [0.19, 0.84, 4.6, 6.0, 7.0], "r²SCAN+rVV10": [0.05, 5.4, 6.7, 7.5], "optB88-vdW": [0.21, 0.94, 3.5, 5.1, 6.2], "RPBE": [0.17, 0.91, 3.9, 5.4, 6.5], "bonds_at_the_saddle": "C–H 1.56 Å", "log10_prefactor": 13.4}, {"step": "Co(CH3C(O)CHC(CH2)O)* → Co* + CH3C(O)CHC(CH2)O*", "note": "Its top is the highest of several saddles.", "rev-vdW-DF2": [0.41, 1.26, 0.2, 2.5, 4.1], "r²SCAN+rVV10": [0.66, -1.8, 0.9, 2.8], "optB88-vdW": [0.38, 1.21, 0.7, 2.9, 4.5], "RPBE": [0.42, 1.16, 1.2, 3.4, 4.9], "bonds_at_the_saddle": "Co–O 2.04 Å", "log10_prefactor": 13.6}, {"step": "acac* → CH3C(O)CHC(CH2)O* + H*", "rev-vdW-DF2": [0.12, 0.68, 6.4, 7.5, 8.3], "r²SCAN+rVV10": [0.13, 0.69, 6.2, 7.4, 8.2], "optB88-vdW": [0.09, 0.71, 6.0, 7.2, 8.0], "RPBE": [0.13, 0.69, 6.3, 7.4, 8.2], "bonds_at_the_saddle": "C–H 1.59 Å", "log10_prefactor": 13.5}, {"step": "CH3C(O)CHC(CH2)O* → CH3CCHC(CH2)O* + O*", "times": "2", "rev-vdW-DF2": [0.04, 1.34, -0.7, 1.7, 3.4], "r²SCAN+rVV10": [0.09, 1.43, -1.6, 0.9, 2.7], "optB88-vdW": [0.05, 1.38, -1.1, 1.3, 3.1], "RPBE": [0.27, 1.45, -1.9, 0.7, 2.5], "bonds_at_the_saddle": "C–O 1.98 Å", "log10_prefactor": 13.5}, {"step": "CH3CCHC(CH2)O* → CH3CCHCCH2* + O*", "times": "2", "rev-vdW-DF2": [-0.41, 0.87, 3.6, 5.2, 6.3], "r²SCAN+rVV10": [-0.64, 0.83, 4.1, 5.6, 6.6], "optB88-vdW": [-0.36, 0.91, 3.2, 4.9, 6.0], "RPBE": [-0.29, 1.15, 0.6, 2.7, 4.2], "bonds_at_the_saddle": "C–O 1.98 Å", "log10_prefactor": 12.9}, {"step": "CH3CCHCCH2* → CH3CCHCCH* + H*", "times": "2", "rev-vdW-DF2": [-0.08, 0.29, 10.8, 11.2, 11.5], "r²SCAN+rVV10": [-0.09, 0.31, 10.7, 11.1, 11.4], "optB88-vdW": [-0.06, 0.34, 10.4, 10.9, 11.2], "RPBE": [-0.07, 0.31, 10.7, 11.1, 11.4], "bonds_at_the_saddle": "C–H 1.61 Å", "log10_prefactor": 13.8}, {"step": "CH3CCHCCH* → CH2CCHCCH* + H*", "times": "2", "rev-vdW-DF2": [0.55, 0.9, 4.4, 5.9, 6.9], "r²SCAN+rVV10": [0.58, 0.93, 4.1, 5.6, 6.7], "optB88-vdW": [0.54, 0.93, 4.1, 5.7, 6.8], "RPBE": [0.65, 1.03, 3.1, 4.8, 6.0], "bonds_at_the_saddle": "C–H 1.84 Å", "log10_prefactor": 13.8}, {"step": "CH2CCHCCH* → CH2CCHCCH(g)", "times": "2", "rev-vdW-DF2": [4.0, 4.0, -21.5, -14.2, -9.1], "r²SCAN+rVV10": [4.45, 4.45, -26.3, -18.1, -12.4], "optB88-vdW": [3.79, 3.79, -19.3, -12.4, -7.5], "RPBE": [2.58, 2.58, -6.4, -1.7, 1.5], "log10_prefactor": 21.0}, {"step": "2 H* → H2*", "times": "3", "rev-vdW-DF2": [-0.21, 0.22, 11.6, 12.0, 12.3], "r²SCAN+rVV10": [-0.26, 0.16, 12.2, 12.5, 12.7], "optB88-vdW": [-0.2, 0.26, 11.1, 11.6, 11.9], "RPBE": [-0.21, 0.26, 11.1, 11.6, 11.9], "bonds_at_the_saddle": "H–H 1.97 Å", "log10_prefactor": 13.9}, {"step": "H2* → H2(g)", "times": "3", "rev-vdW-DF2": [0.66, 0.66, 8.5, 9.6, 10.3], "r²SCAN+rVV10": [0.83, 0.83, 6.6, 8.0, 9.0], "optB88-vdW": [0.59, 0.59, 9.2, 10.2, 10.8], "RPBE": [0.44, 0.44, 10.8, 11.5, 11.9], "log10_prefactor": 15.3}, {"step": "Co* → Co(s)", "note": "r²SCAN+rVV10's energy is left out, since the adatom's borrowed change with spin wouldn't cancel against the solid's own. That functional's simulation still uses it.", "reaction_energy_eV": {"rev-vdW-DF2": -1.12, "optB88-vdW": -1.08, "RPBE": -0.96}}, {"step": "1/2 Co(s) + Si* → 1/2 CoSi2(s)", "times": "2", "reaction_energy_eV": {"rev-vdW-DF2": -0.59, "r²SCAN+rVV10": -0.55, "optB88-vdW": -0.58}}]}, {"dose": "SiH4", "sum": "2 SiH4(g) → 4 H2(g) + 2 Si*", "steps": [{"step": "SiH4(g) → SiH4*", "times": "2", "rev-vdW-DF2": [-1.07, 0.0, 5.2, 5.1, 5.1], "r²SCAN+rVV10": [-1.32, 0.0, 5.2, 5.1, 5.1], "optB88-vdW": [-0.95, 0.0, 5.2, 5.1, 5.1], "RPBE": [-0.51, 0.0, 5.2, 5.1, 5.1]}, {"step": "SiH4* → SiH3* + H*, with no saddle by assumption", "times": "2", "note": "Many starts of SiH4* fell apart as they relaxed on the learned potential PET-MAD, so the simulation lets it split and rejoin with no saddle, beside any path that has one. DFT didn't test that.", "reaction_energy_eV": {"rev-vdW-DF2": -0.36, "r²SCAN+rVV10": -0.41, "optB88-vdW": -0.27, "RPBE": -0.25}}, {"step": "SiH3* → SiH2* + H*", "times": "2", "rev-vdW-DF2": [0.04, 0.2, 11.6, 11.9, 12.1], "r²SCAN+rVV10": [-0.02, 0.16, 12.1, 12.3, 12.5], "optB88-vdW": [0.09, 0.25, 11.1, 11.5, 11.8], "RPBE": [0.06, 0.18, 11.8, 12.1, 12.3], "bonds_at_the_saddle": "Si–H 2.28 Å", "log10_prefactor": 13.7}, {"step": "SiH2* → SiH* + H*", "times": "2", "rev-vdW-DF2": [0.24, 0.24, 11.4, 11.8, 12.0], "r²SCAN+rVV10": [0.4, 0.4, 9.8, 10.5, 11.0], "optB88-vdW": [0.25, 0.25, 11.4, 11.8, 12.0], "RPBE": [0.24, 0.24, 11.3, 11.7, 11.9], "bonds_at_the_saddle": "Si–H 2.51 Å", "log10_prefactor": 13.9}, {"step": "SiH* → Si* + H*", "times": "2", "rev-vdW-DF2": [-0.04, 0.01, 12.9, 12.9, 13.0], "r²SCAN+rVV10": [-0.05, 0.0, 13.0, 13.1, 13.1], "optB88-vdW": [-0.04, 0.03, 12.7, 12.8, 12.8], "RPBE": [-0.05, 0.02, 12.9, 12.9, 13.0], "bonds_at_the_saddle": "Si–H 2.17 Å", "log10_prefactor": 13.1}, {"step": "2 H* → H2*", "times": "4", "values": "as above"}, {"step": "H2* → H2(g)", "times": "4", "values": "as above"}]}, {"dose": "H2", "sum": "4 H2(g) + 4 O* → 4 H2O(g)", "steps": [{"step": "H2(g) → H2*", "times": "4", "rev-vdW-DF2": [-0.66, 0.0, 5.8, 5.7, 5.7], "r²SCAN+rVV10": [-0.83, 0.0, 5.8, 5.7, 5.7], "optB88-vdW": [-0.59, 0.0, 5.8, 5.7, 5.7], "RPBE": [-0.44, 0.0, 5.8, 5.7, 5.7]}, {"step": "H2* → 2 H*", "times": "4", "rev-vdW-DF2": [0.21, 0.43, 9.6, 10.2, 10.7], "r²SCAN+rVV10": [0.26, 0.42, 9.6, 10.3, 10.7], "optB88-vdW": [0.2, 0.46, 9.2, 9.9, 10.4], "RPBE": [0.21, 0.47, 9.1, 9.8, 10.4], "bonds_at_the_saddle": "H–H 1.97 Å", "log10_prefactor": 14.0}, {"step": "H* + O* → OH*", "times": "8", "rev-vdW-DF2": [-0.19, 0.96, 3.6, 5.4, 6.6], "r²SCAN+rVV10": [-0.24, 0.99, 3.3, 5.1, 6.4], "optB88-vdW": [-0.14, 1.06, 2.6, 4.5, 5.8], "RPBE": [-0.38, 0.83, 5.0, 6.5, 7.5], "bonds_at_the_saddle": "O–H 1.45 Å", "log10_prefactor": 13.8}, {"step": "2 OH* → H2O* + O*", "times": "4", "rev-vdW-DF2": [0.58, 0.63, 7.0, 7.9, 8.6], "r²SCAN+rVV10": [0.67, 5.6, 6.8, 7.7], "optB88-vdW": [0.56, 0.62, 7.1, 8.0, 8.7], "RPBE": [0.73, 0.73, 5.7, 7.1, 8.0], "bonds_at_the_saddle": "O–H 1.36 Å, H–O 1.13 Å", "log10_prefactor": 13.4}, {"step": "H2O* → H2O(g)", "times": "4", "rev-vdW-DF2": [0.68, 0.68, 9.0, 10.1, 10.8], "r²SCAN+rVV10": [0.85, 0.85, 7.2, 8.6, 9.5], "optB88-vdW": [0.68, 0.68, 9.1, 10.1, 10.8], "RPBE": [0.3, 0.3, 13.0, 13.1, 13.1], "log10_prefactor": 16.0}]}]}, "competing_reactions": {"fastest_steps_of_each_reactant_and_ligand": {"Co(acac)2*": [{"step": "Co(acac)2* → Co(acac)* + acac*", "values": "as above"}, {"step": "Co(acac)2* → Co(CH3C(O)CHC(CH2)O)(acac)* + H*", "rev-vdW-DF2": [0.15, 0.61, 6.0, 6.9, 7.6], "r²SCAN+rVV10": [0.07, 0.55, 6.7, 7.5, 8.1], "optB88-vdW": [0.21, 0.72, 4.9, 6.0, 6.8], "RPBE": [0.38, 0.86, 3.3, 4.7, 5.7], "bonds_at_the_saddle": "C–H 1.59 Å", "log10_prefactor": 12.3}, {"step": "Co(acac)2* + H* → Co(acac)* + Hacac*", "note": "Its top is the highest of several saddles.", "rev-vdW-DF2": [-0.37, 1.42, 0.0, 2.5, 4.3], "r²SCAN+rVV10": [-0.14, 1.66, -2.5, 0.4, 2.5], "optB88-vdW": [-0.13, 1.52, -1.0, 1.7, 3.6], "RPBE": [-0.26, 1.23, 2.0, 4.2, 5.7], "bonds_at_the_saddle": "Co–O 3.34 Å, O–H 1.36 Å", "log10_prefactor": 15.0}, {"step": "Co(acac)2* → Co(acac)2(g)", "rev-vdW-DF2": [2.9, 2.9, -10.8, -5.5, -1.8], "r²SCAN+rVV10": [2.81, 2.81, -9.8, -4.7, -1.1], "optB88-vdW": [3.03, 3.03, -12.1, -6.6, -2.8], "RPBE": [0.23, 0.23, 13.0, 13.1, 13.1], "log10_prefactor": 20.0}], "SiH4*": [{"step": "SiH4* → SiH3* + H*", "rev-vdW-DF2": [-0.36, 0.09, 12.0, 12.1, 12.2], "r²SCAN+rVV10": [-0.41, 0.17, 11.1, 11.4, 11.6], "optB88-vdW": [-0.27, 0.07, 12.2, 12.3, 12.4], "RPBE": [-0.25, 0.11, 11.7, 11.9, 12.0], "bonds_at_the_saddle": "Si–H 1.93 Å", "log10_prefactor": 12.9}, {"step": "SiH4* → SiH4(g)", "rev-vdW-DF2": [1.07, 1.07, 4.8, 6.7, 8.0], "r²SCAN+rVV10": [1.32, 1.32, 2.1, 4.5, 6.1], "optB88-vdW": [0.95, 0.95, 6.0, 7.7, 8.9], "RPBE": [0.51, 0.51, 10.7, 11.6, 12.1], "log10_prefactor": 16.1}], "H2*": [{"step": "H2* → 2 H*", "values": "as above"}, {"step": "H2* → H2(g)", "values": "as above"}], "acac*": [{"step": "acac* → CH3C(O)CHC(CH2)O* + H*", "values": "as above"}, {"step": "acac* → CH3CCHC(CH3)O* + O*", "rev-vdW-DF2": [-0.05, 0.83, 3.6, 5.1, 6.2], "r²SCAN+rVV10": [-0.11, 0.86, 3.3, 4.8, 5.9], "optB88-vdW": [-0.04, 0.85, 3.4, 4.9, 6.0], "RPBE": [0.26, 1.07, 1.1, 3.0, 4.4], "bonds_at_the_saddle": "C–O 2.10 Å", "log10_prefactor": 12.4}]}, "the_precursor_alone": {"about": "One dose and purge of the precursor on the clean face at 400 °C, in rev-vdW-DF2's simulation.", "gases_given_off_less_taken_up_per_nm2": {"H2(g)": 8.0, "CO(g)": 2.0, "Co(acac)2(g)": -1.4, "CH2CCHCCH(g)": 0.59, "C2H2(g)": 0.41, "CO2(g)": 0.2, "H2O(g)": 0.041}, "left_on_each_nm2": {"C2*": 3.9, "O*": 3.1}, "doubt": "For its gases to leave at 400 °C, the model's crowding has to weaken their binding: CH2CCHCCH's by at least 1.1 eV. On a real face they may stay, or react in another way.", "one_of_its_routes": "CoSi(s) + Co(acac)2(g) → Co2Si(s) + 2 CH2CCHCCH(g) + 3 H2(g) + 4 O*", "steps": [{"step": "Co(acac)2(g) → Co(acac)2*", "values": "as above"}, {"step": "Co(acac)2* → Co(acac)* + acac*", "values": "as above"}, {"step": "Co(acac)* → Co(CH3C(O)CHC(CH2)O)* + H*", "values": "as above"}, {"step": "Co(CH3C(O)CHC(CH2)O)* → Co* + CH3C(O)CHC(CH2)O*", "values": "as above"}, {"step": "acac* → CH3C(O)CHC(CH2)O* + H*", "values": "as above"}, {"step": "CH3C(O)CHC(CH2)O* → CH3CCHC(CH2)O* + O*", "times": "2", "values": "as above"}, {"step": "CH3CCHC(CH2)O* → CH3CCHCCH2* + O*", "times": "2", "values": "as above"}, {"step": "CH3CCHCCH2* → CH3CCHCCH* + H*", "times": "2", "values": "as above"}, {"step": "CH3CCHCCH* → CH2CCHCCH* + H*", "times": "2", "values": "as above"}, {"step": "CH2CCHCCH* → CH2CCHCCH(g)", "times": "2", "values": "as above"}, {"step": "2 H* → H2*", "times": "3", "values": "as above"}, {"step": "H2* → H2(g)", "times": "3", "values": "as above"}, {"step": "Co* → Co(s)", "values": "as above"}, {"step": "2 CoSi(s) → Co2Si(s) + Si*", "reaction_energy_eV": {"rev-vdW-DF2": 0.94, "r²SCAN+rVV10": 0.9, "optB88-vdW": 0.84, "RPBE": 0.96}}, {"step": "Co(s) + Si* → CoSi(s)", "reaction_energy_eV": {"rev-vdW-DF2": -1.09, "r²SCAN+rVV10": -0.94, "optB88-vdW": -1.0, "RPBE": -1.05}}]}, "by_thermodynamics": {"about": "Each reactant's most favourable overall reaction by itself or with the film, whatever its rate, among the calculated solids and this network's gases, by rev-vdW-DF2's free energy at 300 °C.", "Co(acac)2": {"reaction": "5 CoSi(s) + Co(acac)2(g) → 3 Co2Si(s) + 2 SiO2(s) + 13/2 C(s) + 7/2 CH4(g)", "electronic energy, and free energy at 200, 300 and 400 °C with each gas at 1 bar, in eV": {"rev-vdW-DF2": [-10.74, -11.93, -12.14, -12.33], "r²SCAN+rVV10": [-11.28, -12.47, -12.67, -12.86], "optB88-vdW": [-11.49, -12.68, -12.88, -13.07], "RPBE": [-9.0, -10.19, -10.39, -10.59]}, "agreement": "The functionals agree on the sign at 300 °C, where they differ by up to 2.49 eV, or 21% of its mean size."}, "SiH4": {"reaction": "CoSi(s) + SiH4(g) → CoSi2(s) + 2 H2(g)", "electronic energy, and free energy at 200, 300 and 400 °C with each gas at 1 bar, in eV": {"rev-vdW-DF2": [-0.4, -0.92, -1.02, -1.12], "r²SCAN+rVV10": [-0.43, -0.95, -1.04, -1.14], "optB88-vdW": [-0.32, -0.84, -0.93, -1.04], "RPBE": [-0.15, -0.67, -0.87]}}, "H2": "none"}, "decomposition_in_the_gas": {"method": "Single points in Gaussian bases in our DFT code, on PBE0-D3(BJ) structures, for the single steps that a search with the learned potential OrbMol-v2 found likeliest. Saddles have transition-state theory's rates, and bonds that break without one a ceiling, from rejoining at every collision. The rates are for 10 Pa of the vapour in 100 Pa of N2, and are forward ones alone, so less is lost where the products rejoin. Surfaces, chains and routes of several steps aren't counted, and can be far faster. Against 5 measured rates of silanes' and aluminium alkyls' eliminations at high pressure, the rates were off by a mean factor of 18.1 in ωB97M-V, 19.8 in PBE0-D3(BJ) and 86.0 in r²SCAN-D4. As free-energy barriers, in ωB97M-V, 8 differences between them of over 0.2 eV (0.68 on average) were 29% off, and 100% had the right sign. So ωB97M-V missed our pass mark (tenfold, with differences under 50% off and 85% right in sign). No transition metal's rate was checked, nor the slowing at low pressure. These rates aren't in the simulation.", "Co(acac)2": {"fastest_at_400_°C": "Co(acac)2 → Co(acac)(CH3) + CH3C(O)CHCO", "log10 of a ceiling on the calculated channels' forward rate per second at 200, 300 and 400 °C": {"ωB97M-V": [-13.3, -8.4, -4.9], "PBE0-D3(BJ)": [-13.6, -8.6, -5.1], "r²SCAN-D4": [-11.6, -6.2, -3.0], "ωB97M(2)": [-12.9, -8.0, -4.6]}}, "SiH4": {"fastest_at_400_°C": "SiH4 → SiH2 + H2", "doubts": ["This molecule is one of the check's. At 837 °C and high pressure, ωB97M-V's rate for single molecules is 7.4 times too slow."], "log10 of the calculated channels' forward rate per second at 200, 300 and 400 °C": {"ωB97M-V": [-13.9, -9.4, -6.3], "PBE0-D3(BJ)": [-14.8, -10.2, -6.9], "r²SCAN-D4": [-15.2, -10.5, -7.2], "ωB97M(2)": [-14.9, -10.2, -7.0], "CCSD(T)": [-14.4, -9.8, -6.7]}}, "H2": {"fastest_at_400_°C": "H2 → 2 H", "log10 of a ceiling on the calculated channels' forward rate per second at 200, 300 and 400 °C": {"ωB97M-V": [-39.8, -31.6, -25.8], "PBE0-D3(BJ)": [-38.0, -30.1, -24.5], "r²SCAN-D4": [-39.4, -31.3, -25.6], "ωB97M(2)": [-39.8, -31.6, -25.8], "CCSD(T)": [-40.2, -31.9, -26.1]}}}}, "simulated_growth": {"about": "Simulated every 25 °C. Growth is the metal's atoms a nm² in the last cycle, and counts from 0.15. It's unlimited, as in chemical vapour deposition, if it's over 30 or if a dose of the precursor by itself still deposits over a quarter as much after 200 to 1,900 s of it, on the shared steps, which lack any traps or routes that this cycle's add. That deposit may then still be changing, by tenfold or more. What one reactant deposits otherwise is named at about that share, and etching is a net loss of the metal. Such rates assume an endless supply of gas. Self-limited growth needn't be saturated, since the cycle may clear the residues that stop a reactant by itself. A window is where growth is self-limited, the metal's share of the deposit is within 9 at.% of the film's, the precursor doesn't go on depositing with its residues, and no foreign solid is named. One is named only if it's favoured at the end of every dose (in unlimited growth, of the precursor's), among the elements and the incomplete set of compounds, nearly all binary, that were calculated. The face also has to hold over one atom a nm² of each of its foreign elements, even if only in whole ligands, so a solid may be favoured within a window too. Of several, the one that gains most for each of its atoms is named, though another may be more stable. Wherever growth passed those tests as self-limited, up to five cycles were also run with the precursor's dose 100 times as long, and likewise with that of any co-reactant with Al or Zn. The precursor's part of a deposit is its metal, and that co-reactant's is all the rest. Unless that part was then under 4.5 atoms a nm², or under 7.5 times the usual growth, whole runs followed with the dose 10 and 100 times as long, and one that swings gives its mean. A rise from one length to the next is steep if each usual dose's length adds over 0.15 atoms a nm², and over a quarter of the usual growth. Growth doesn't count as self-limited where that part passes 45 atoms a nm² (80 for the precursor on a metal, with a co-reactant of Si or B, or with one of Al or Zn where the precursor alone deposits under 0.15) with or after a steep rise, even if it then levels off. Where the hundredfold dose gave under 45, but over 13.5 and over 22.5 times the usual growth, a dose 1,000 times as long was run too, which counts only if its own rise is steep. All those runs start from the clean face, which a longer dose can poison sooner, so a rise can be missed. The amounts are given up to 400 °C, and not for the further runs. All four functionals put every checked deposition from a halide, a carbonyl or RuO4 too far uphill, by about half of its enthalpy's mean size, so a lack of growth, or etching, may be false even where they agree.", "doubt": "Any metal from the precursor by itself grows at this compound face's rates, though it would soon cover the face, so such growth may be false. The precursor's carbon has no sink in the model's main runs, so any that stays shuts the face, and limits the growth by assumption. A lack of deposition by the precursor alone, or a window's upper end, is therefore no sign that it's stable. In the other limit, if its carbon can also become graphite with no barrier, which may be too easy, the precursor alone still stops up to 650 °C in rev-vdW-DF2. Other residues, or fragments that don't reach bare C, can still shut the face, so that is no sign of stability either. Each functional takes free Co(acac)2 at its own lowest spin, with 1 unpaired electron in rev-vdW-DF2, but 3 in r²SCAN+rVV10. On the face they all began from rev-vdW-DF2's spin, so one that favours another may bind it too weakly, by up to several tenths of an eV.", "rev-vdW-DF2": {"outcomes": {"50 to 100 °C": "no growth of CoSi, with solid SiO2 favoured", "125 to 200 °C": "no growth of CoSi", "225 to 275 °C": "no growth of CoSi, with solid SiC favoured", "300 to 325 °C": "self-limited growth, off the film's composition, with solid SiC favoured", "350 to 475 °C": "self-limited growth, off the film's composition", "500 to 525 °C": "unlimited growth, off the film's composition, with solid SiO2 favoured", "550 °C": "unlimited growth, off the film's composition, with solid SiO2 favoured; the precursor by itself deposits more if its residues can form Co3C (which is unstable to its elements at 300 °C, and so stands for an impure film)", "575 to 600 °C": "unlimited growth, off the film's composition, with solid C favoured; the precursor by itself deposits more if its residues can form Co3C (which is unstable to its elements at 300 °C, and so stands for an impure film)", "625 to 650 °C": "unlimited growth, off the film's composition, with solid C favoured; a dose converts or removes nearly all of the main solid within reach, so the amounts may depend on that assumed depth; the precursor by itself deposits more if its residues can form Co3C (which is unstable to its elements at 300 °C, and so stands for an impure film)"}, "°C": [100, 150, 200, 250, 300, 350, 400], "Co in a cycle": [0.0098, 0, 0, 0, 0.43, 1.3, 1.4], "Si in a cycle": [0.02, 0, 0, 0, 0.87, 2.6, 2.8], "Co from the precursor alone, with no sink for its carbon": [0, 0, 0, 0, 0, 0.0091, 0], "Co from the precursor alone, if its residues can form solids, and its carbon graphite, with no barrier": [0, 0, 0, 0, 0, 0.023, 0], "still_changing_in_the_last_cycle": "100 °C", "C left in broken ligands by its first dose": [13, 13, 15, 15, 14, 10, 7.8], "at_275_°C_where_the_cycles_give_no_growth": {"left_on_each_nm2": {"Si*": 15, "CH2CCHCCH*": 2.9, "C2*": 0.51}, "most_limiting_step": "CH2CCHCCH* → CH2CCHC* + CH*, in the dose and purge of H2. Its barrier on the bare face is 1.63 eV. Made ten times faster both ways, it raises the growth a few cycles later from 0.11 to 0.25, the most of 34 tried that pile up no residue. Over the last 20 of 200 more cycles the mean growth is 0.25 with that haste, and 0.11 without."}}, "r²SCAN+rVV10": {"°C": [100, 150, 200, 250, 300, 350, 400], "Co in a cycle": [0, 0.0068, 0, 0, 0.043, 0.48], "Si in a cycle": [0, 0.014, 0, 0, 0.087, 2.1], "Co from the precursor alone, with no sink for its carbon": [0, 0, 0, 0, 0, 0, 0], "Co from the precursor alone, if its residues can form solids, and its carbon graphite, with no barrier": [0, 0, 0, 0, 0, 0, 0.012], "C left in broken ligands by its first dose": [11], "at_300_°C_where_the_cycles_give_no_growth": {"left_on_each_nm2": {"Si*": 15, "CH2CCHCCH*": 3.2, "C2*": 0.19}, "most_limiting_step": "CH2CCHCCH* → CH2CCHC* + CH*, in the dose and purge of H2. Its barrier on the bare face is 1.76 eV. Made ten times faster both ways, it raises the growth a few cycles later from 0.043 to 0.26, the most of 37 tried that pile up no residue. Over the last 20 of 200 more cycles the mean growth is 0.26 with that haste, and 0.043 without."}}, "optB88-vdW": {"outcomes": {"50 to 100 °C": "no growth of CoSi, with solid SiO2 favoured", "125 to 200 °C": "no growth of CoSi", "225 to 275 °C": "no growth of CoSi, with solid SiC favoured", "300 to 325 °C": "self-limited growth, off the film's composition, with solid SiC favoured", "350 to 650 °C": "self-limited growth, off the film's composition"}, "°C": [100, 150, 200, 250, 300, 350, 400], "Co in a cycle": [0.023, 0, 0, 0, 0.35, 1.7, 2.0], "Si in a cycle": [0.047, 0, 0, 0, 0.71, 3.3, 4.0], "Co from the precursor alone, with no sink for its carbon": [0.013, 0, 0, 0, 0, 0, 0], "Co from the precursor alone, if its residues can form solids, and its carbon graphite, with no barrier": [0.013, 0, 0, 0, 0.0054, 0, 0], "still_changing_in_the_last_cycle": "100 to 125 °C", "C left in broken ligands by its first dose": [13, 14, 16, 17, 15, 7.1, 4.3], "at_275_°C_where_the_cycles_give_no_growth": {"left_on_each_nm2": {"Si*": 15, "CH2CCHCCH*": 3.1, "C2*": 0.31}, "most_limiting_step": "CH2CCHCCH* → CH2CCHC* + CH*, in the dose and purge of H2. Its barrier on the bare face is 1.63 eV. Made ten times faster both ways, it raises the growth a few cycles later from 0.067 to 0.2, the most of 39 tried that pile up no residue. Over the last 20 of 200 more cycles the mean growth is 0.2 with that haste, and 0.067 without."}}, "RPBE": {"outcomes": {"50 to 650 °C": "no growth of CoSi"}, "°C": [100, 150, 200, 250, 300, 350, 400], "Co in a cycle": [0, 0, 0, 0, 0, 0, 0], "Si in a cycle": [0, 0, 0, 0, 0, 0, 0], "Co from the precursor alone, with no sink for its carbon": [0, 0, 0, 0, 0, 0, 0], "Co from the precursor alone, if its residues can form solids, and its carbon graphite, with no barrier": [0, 0, 0, 0, 0, 0, 0], "C left in broken ligands by its first dose": [0, 0, 0, 0, 0, 0, 0], "at_400_°C_where_the_cycles_give_no_growth": {"left_on_each_nm2": {"Si*": 15}, "most_limiting_step": "Co(acac)2* → Co(acac)* + acac*, in the dose and purge of Co(acac)2. Its barrier on the bare face is 0.57 eV. Made ten times faster both ways, it raises the growth a few cycles later from 0.001 to 0.01, the most of 31 tried that pile up no residue. Over the last 20 of 200 more cycles the mean growth is 0.01 with that haste, and 0.001 without."}}, "rev-vdW-DF2, if every adsorbate crowds every other": {"50 to 75 °C": "no growth of CoSi, with solid SiO2 favoured", "100 to 650 °C": "no growth of CoSi"}}, "one_simulated_cycle": {"about": "Cycle 4 of rev-vdW-DF2's simulation at 350 °C, on each nm². Only the largest amounts are given.", "doses": [{"dose": "Co(acac)2", "gases_given_off_less_taken_up": {"H2(g)": 4.3, "Co(acac)2(g)": -1.3, "CH2CCHCCH(g)": 0.8, "CO(g)": 0.18, "C2H2(g)": 0.026, "H2O(g)": 0.014, "CO2(g)": 0.0076}, "left_after_its_purge": {"Si*": 13, "O*": 5.0, "CH2CCHCCH*": 1.6, "C2*": 0.34}, "change_in_solids": {"CoSi2(s)": 1.3, "CoSi(s)": 0.043}}, {"dose": "SiH4", "gases_given_off_less_taken_up": {"H2(g)": 8.4, "SiH4(g)": -2.6, "CO2(g)": 0.92, "CO(g)": 0.73, "H2O(g)": 0.068, "C2H2(g)": 0.025}, "left_after_its_purge": {"Si*": 15, "C2*": 3.6, "O*": 2.4}, "change_in_solids": {"CoSi2(s)": 0.043, "CoSi(s)": -0.043}}, {"dose": "H2", "gases_given_off_less_taken_up": {"H2(g)": -9.7, "C2H4(g)": 3.6, "H2O(g)": 2.4, "CH4(g)": 0.055, "C2H6(g)": 0.02}, "left_after_its_purge": {"Si*": 15}, "change_in_solids": {}}]}, "simulated_window_up_to_400_°C": {"rev-vdW-DF2": "none", "r²SCAN+rVV10": "none", "optB88-vdW": "none", "RPBE": "none", "agreement": "No functional has one.", "rev-vdW-DF2, if every adsorbate crowds every other": "none", "self-limited growth, without the window's other conditions": {"rev-vdW-DF2": "300 to 400 °C", "r²SCAN+rVV10": "325 to 400 °C", "optB88-vdW": "300 to 400 °C", "RPBE": "none"}}}